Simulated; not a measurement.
{"formula": "Cs2MnFe(CN)6", "space_group": "Fm-3m", "property": "Bader charges", "method": {"name": "r²SCAN, with Bader's analysis of the density", "program": "our DFT code", "known_error": "In our tests on over 100 crystals, our DFT code's and VASP's mean charges of an element differed by 0.01 e in the median, and by about 0.3 e at most, in perchlorates, where our DFT code's match a calculation with all the electrons."}, "notes": ["A Bader charge is not an oxidation state: in a salt it's usually smaller, and in an alloy it also counts how the atoms share the space.", "Our own script averages the atoms' charges, and gives any maximum of the density on a bond between two like atoms of a non-metal or metalloid to those atoms.", "The remaining notes are on the crystal's structure and ground state.", "r²SCAN can choose the wrong magnetic order, or give one to a crystal that really has none."], "caution": "The crystal's structure or ground state is in some doubt; see the notes after the results.", "values": {"mean_charges_e": {"Cs": 0.92, "Mn": 1.6, "Fe": 1.04, "C": 0.81, "N": -1.56}, "mean_basin_volumes_Å3": {"Cs": 40.3, "Mn": 9.8, "Fe": 7.8, "C": 10.3, "N": 21.0}}, "structure": {"cell": {"a": 10.488}, "sites": [["Cs", "8c", 0.25, 0.25, 0.25], ["Mn", "4a", 0, 0, 0], ["Fe", "4b", 0.5, 0.5, 0.5], ["C", "24e", 0.3211, 0, 0], ["N", "24e", 0.2096, 0, 0]], "relaxed_in": "r²SCAN", "starting_structure": "a calculated one from the Materials Project"}, "ground_state": {"method": "r²SCAN", "program": "our DFT code", "energy_above_hull_meV_per_atom": 0, "magnetic_order": "ferromagnetic"}, "notes_on_the_results": {"notes": ["The remaining notes are on the crystal's structure and ground state.", "The spins lie 7.4 Å or more apart and hardly couple, so they would be paramagnetic at all but the lowest temperatures.", "Without a U, the gap in r²SCAN of a compound with moments on an open d shell can be several times too narrow."]}, "run_times": {"this_property": ["Our DFT code, r²SCAN single point with Bader charges (16 atoms, 128 k-points, spin-polarised): 51 s on 4 vCPUs (AMD EPYC)."]}}